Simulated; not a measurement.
{"material": "amorphous SiO₂/largely crystalline HfO₂ with an oxide layer of Na", "family": "dipole layers between amorphous silica and largely crystalline hafnia", "design": {"dopant": "Na", "codopant": null, "share": 50}, "added_cations_1e14_per_cm2": {"Na": 7.26}, "method": "Learned potentials made this structure. NEP89 quenched the two films, and PET-MAD relaxed them, and then, with every mass set to 25 u, melted the middle of the stack at 5000 K, held it at 3200 K for 4.5 ps, cooled it to 1400 K in 9 ps and then to 100 K, and relaxed it. r²SCAN at 500 eV (PAW, Γ point, dipole correction) then relaxed it for up to 12 steps, towards 0.12 eV/Å. Atoms tagged 0 stayed where the potentials put them, and those tagged 2 moved as one body. The undoped stacks' and crystalline oxides' values were calculated beforehand in the DFT code, with the same PAW files. A threshold shift is the vacuum step of a blank, which is the same stack with a layer of HfO₂, less this stack's.", "check_against_measurements": "This method missed its check: for six elements, differences between mean shifts were 0.32 V off, where 0.25 was allowed and predicting no change gives 0.44. That supports a large change's direction, and not its size. The other quantities are unchecked. No measured shift was compared for Na.", "limits": "There is no silicon channel, gate metal or fixed charge, and the layer was put at the interface by hand. The potentials have no explicit long-range electrostatics. PET-MAD's energies favour large dipoles more than r²SCAN's do, so it probably exaggerates differences between layers. The slab's free faces can set its gap. The melt's height is fixed by an assumed volume for each oxide, which the added thickness mostly repeats.", "note": "This is one small glass. Its step scatters from glass to glass by 0.6 to 1.2 V, depending on the layer, so only the mean of many is a prediction. A state's shares are as the DFT code divides it among the atoms, and another division would give other shares.", "zero_of_the_shifts": "The blank only adds HfO₂ to HfO₂, which should shift nothing, yet its vacuum step lies 0.26 ± 0.05 V from that of the stack with no layer, for an unknown cause. So the zero of these shifts is unsure by about that much, and those from the blank were mostly more negative than the measured ones.", "threshold_shift_of_all_cells_V": {"mean": -1.595, "standard_error": 0.097, "cells": 127, "mean_from_the_stack_with_no_layer": -1.33}, "r2SCAN": {"vacuum_step_hafnia_less_silica_eV": -1.667, "slab_gap_eV": 3.009, "highest_filled_state_shares": {"O": 0.94, "Si": 0.05, "Hf": 0.0, "Na": 0.01}, "lowest_empty_state_shares": {"O": 0.41, "Si": 0.0, "Hf": 0.58, "Na": 0.01}, "threshold_shift_V": 0.522, "largest_force_left_eV_per_angstrom": 0.406, "dopants": {"Na": {"effective_coordination_number": 3.75, "oxygen_bond_angstrom": 2.308, "share_of_its_oxygens_on_Si": 0.71, "share_of_its_oxygens_on_Hf": 0.38}}, "Si_O_Si_bridges": 43, "oxygens_on_one_Si": 10, "O_O_bonds": 0}, "structure_from_the_learned_potentials": {"cell_angstrom": [10.5, 10.5, 28.0], "elements": "O O O O O O O O O Si O O Si Si O Si Si Si O O O O O O O Si O O O O O Si O O O O O O O O O O Si Si Si O Si O O O Si O O O Si Si O O Si Si Si O Si O Si Si O O Si O Si Si O Hf O O Hf Hf Hf O O Hf Hf O O O O Hf O O O O Hf Hf Hf Hf Hf O O O O Hf Hf O O O Hf O Hf O O O Hf Hf O O Hf O O Hf O Hf O O O Hf Hf O O O O O O Hf O O O O O O O O O O O Na Na O Na O Na Na Na Na Na O", "tags": "011011101101010001010010001001110010000111001101111111010001000001001111211122121221111211221111112221122222122211212222221212211111221222121111111111111111", "positions_angstrom": [[2.528, 2.356, 7.765], [2.933, 5.857, 12.624], [8.667, 8.965, 13.324], [9.384, 2.866, 5.492], [2.519, 0.284, 11.697], [10.351, 3.599, 11.574], [2.228, 7.922, 10.951], [5.701, 1.542, 8.15], [4.036, 1.667, 10.094], [1.852, 6.916, 12.182], [9.777, 0.232, 5.762], [0.414, 6.267, 11.689], [1.121, 2.605, 8.539], [9.195, 10.097, 12.378], [4.651, 5.591, 5.222], [5.046, 5.304, 8.376], [5.757, 1.38, 6.537], [8.408, 9.766, 9.532], [10.267, 6.33, 7.578], [8.196, 0.892, 12.232], [6.161, 8.542, 7.88], [0.676, 4.146, 8.382], [9.798, 4.235, 14.868], [8.3, 8.687, 6.21], [2.06, 7.514, 8.363], [2.782, 2.344, 6.146], [2.285, 10.075, 9.247], [6.246, 7.569, 5.437], [6.214, 5.723, 7.345], [8.699, 5.431, 12.704], [1.496, 7.837, 13.506], [9.843, 5.071, 11.466], [2.756, 3.814, 5.458], [6.211, 10.37, 6.063], [7.7, 0.634, 9.434], [10.495, 1.789, 7.697], [9.468, 9.701, 8.216], [2.093, 6.323, 6.053], [4.251, 1.66, 5.924], [4.337, 8.764, 9.688], [1.424, 1.973, 9.99], [7.196, 8.497, 10.032], [6.706, 8.83, 6.383], [8.045, 3.649, 6.078], [2.712, 8.513, 9.54], [6.408, 2.386, 10.957], [3.29, 5.213, 6.041], [9.407, 9.532, 10.834], [0.117, 0.302, 12.862], [5.253, 6.503, 9.462], [2.641, 0.85, 10.204], [5.349, 3.913, 9.197], [7.222, 4.872, 15.11], [2.331, 10.247, 14.226], [1.117, 7.121, 7.092], [6.93, 1.912, 12.468], [1.428, 1.684, 5.497], [7.371, 4.934, 5.25], [9.78, 4.975, 8.344], [1.704, 0.682, 13.035], [6.162, 5.963, 5.739], [6.855, 2.518, 6.102], [9.676, 9.382, 6.646], [8.59, 4.231, 7.518], [10.389, 1.69, 6.066], [5.76, 8.071, 9.336], [3.717, 4.89, 7.571], [0.492, 8.458, 6.4], [8.36, 4.437, 14.039], [9.255, 5.281, 9.888], [5.454, 2.317, 9.582], [1.789, 8.812, 14.754], [3.505, 9.082, 22.778], [3.461, 4.145, 17.485], [10.472, 2.793, 18.524], [5.335, 0.264, 17.076], [1.756, 2.681, 22.348], [1.756, 7.93, 22.345], [10.391, 4.115, 16.891], [7.008, 6.641, 22.714], [3.483, 2.752, 18.915], [3.505, 5.266, 21.247], [5.256, 7.929, 22.346], [1.774, 10.485, 17.25], [8.614, 0.294, 17.099], [8.563, 2.964, 16.855], [8.874, 5.488, 17.163], [0.01, 0.016, 21.247], [0.19, 8.008, 18.519], [0.003, 5.529, 19.143], [0.004, 3.832, 22.771], [5.255, 9.396, 20.958], [1.73, 1.58, 18.557], [5.253, 1.67, 18.605], [5.247, 6.843, 18.604], [10.318, 9.586, 17.334], [6.951, 4.326, 17.155], [6.976, 5.521, 18.925], [0.007, 6.642, 22.714], [3.507, 1.392, 22.72], [1.757, 4.145, 20.956], [6.998, 9.417, 17.65], [3.657, 9.469, 17.353], [8.758, 9.4, 20.954], [1.758, 1.419, 20.766], [8.759, 6.671, 20.76], [8.756, 2.679, 22.34], [0.007, 9.084, 22.772], [8.698, 1.746, 18.583], [7.003, 3.83, 22.767], [5.253, 1.417, 20.76], [7.007, 1.39, 22.711], [8.795, 6.834, 18.633], [1.697, 6.651, 18.674], [5.256, 6.668, 20.762], [1.884, 2.908, 16.906], [5.254, 2.68, 22.341], [8.755, 4.149, 20.953], [8.762, 1.42, 20.758], [0.006, 5.265, 21.246], [1.759, 6.667, 20.762], [7.006, 0.014, 21.245], [10.443, 0.316, 19.062], [3.506, 3.833, 22.773], [0.39, 8.907, 15.562], [7.005, 5.266, 21.245], [3.506, 0.015, 21.251], [3.352, 7.95, 18.617], [5.405, 8.264, 17.119], [5.081, 5.528, 17.056], [3.486, 5.453, 19.107], [3.582, 0.239, 19.06], [1.759, 9.394, 20.954], [8.757, 7.932, 22.342], [6.982, 0.299, 19.131], [3.506, 6.64, 22.717], [0.006, 1.391, 22.717], [5.254, 4.147, 20.951], [1.723, 5.444, 17.05], [7.007, 9.082, 22.771], [6.952, 2.836, 18.752], [5.16, 3.027, 16.934], [7.014, 8.007, 19.061], [8.614, 8.27, 17.102], [1.946, 2.179, 13.462], [3.944, 1.72, 14.514], [9.26, 7.504, 14.809], [2.971, 8.332, 15.762], [8.278, 7.492, 11.691], [7.866, 3.073, 13.288], [8.961, 2.192, 10.296], [2.201, 3.806, 11.996], [7.249, 1.466, 15.311], [3.981, 6.494, 14.599], [10.224, 2.488, 13.452], [5.852, 1.456, 13.51]]}, "structure_after_r2SCAN": {"cell_angstrom": [10.5, 10.5, 28.0], "elements": "O O O O O O O O O Si O O Si Si O Si Si Si O O O O O O O Si O O O O O Si O O O O O O O O O O Si Si Si O Si O O O Si O O O Si Si O O Si Si Si O Si O Si Si O O Si O Si Si O Hf O O Hf Hf Hf O O Hf Hf O O O O Hf O O O O Hf Hf Hf Hf Hf O O O O Hf Hf O O O Hf O Hf O O O Hf Hf O O Hf O O Hf O Hf O O O Hf Hf O O O O O O Hf O O O O O O O O O O O Na Na O Na O Na Na Na Na Na O", "tags": "011011101101010001010010001001110010000111001101111111010001000001001111211122121221111211221111112221122222122211212222221212211111221222121111111111111111", "positions_angstrom": [[2.528, 2.356, 7.765], [2.646, 5.824, 12.639], [8.368, 9.036, 13.088], [9.384, 2.866, 5.492], [2.436, 0.318, 11.796], [10.156, 3.618, 11.628], [2.137, 7.879, 10.952], [5.701, 1.542, 8.15], [3.967, 1.636, 10.096], [1.603, 6.884, 12.13], [9.777, 0.232, 5.762], [0.173, 6.287, 11.587], [1.121, 2.605, 8.539], [9.053, 10.185, 12.3], [4.651, 5.591, 5.222], [5.046, 5.304, 8.376], [5.757, 1.38, 6.537], [8.386, 9.801, 9.488], [10.267, 6.33, 7.578], [8.154, 1.038, 12.17], [6.161, 8.542, 7.88], [0.676, 4.146, 8.382], [9.23, 4.651, 14.586], [8.3, 8.687, 6.21], [2.06, 7.514, 8.363], [2.782, 2.344, 6.146], [2.234, 10.055, 9.334], [6.246, 7.569, 5.437], [6.214, 5.723, 7.345], [8.289, 5.504, 12.326], [1.13, 7.82, 13.389], [9.617, 5.063, 11.389], [2.756, 3.814, 5.458], [6.211, 10.37, 6.063], [7.665, 0.651, 9.366], [10.495, 1.789, 7.697], [9.468, 9.701, 8.216], [2.093, 6.323, 6.053], [4.251, 1.66, 5.924], [4.307, 8.725, 9.704], [1.386, 1.988, 10.011], [7.204, 8.53, 10.005], [6.706, 8.83, 6.383], [8.045, 3.649, 6.078], [2.679, 8.49, 9.563], [6.35, 2.39, 10.826], [3.29, 5.213, 6.041], [9.41, 9.645, 10.78], [-0.018, 0.316, 12.884], [5.276, 6.499, 9.466], [2.57, 0.841, 10.275], [5.27, 3.914, 9.191], [6.563, 5.21, 14.533], [2.042, 10.074, 14.334], [1.117, 7.121, 7.092], [6.776, 1.904, 12.319], [1.428, 1.684, 5.497], [7.371, 4.934, 5.25], [9.78, 4.975, 8.344], [1.562, 0.658, 13.124], [6.162, 5.963, 5.739], [6.855, 2.518, 6.102], [9.676, 9.382, 6.646], [8.59, 4.231, 7.518], [10.389, 1.69, 6.066], [5.759, 8.075, 9.337], [3.717, 4.89, 7.571], [0.492, 8.458, 6.4], [7.848, 4.662, 13.697], [9.144, 5.248, 9.808], [5.351, 2.318, 9.53], [1.064, 8.771, 14.656], [2.646, 9.592, 22.145], [2.614, 4.65, 16.847], [9.639, 3.284, 18.142], [4.439, 0.791, 16.468], [0.897, 3.191, 21.714], [0.898, 8.44, 21.712], [9.637, 4.697, 16.632], [6.149, 7.151, 22.081], [2.646, 3.294, 18.297], [2.646, 5.776, 20.614], [4.398, 8.439, 21.713], [0.875, 10.982, 16.67], [7.79, 0.806, 16.507], [7.784, 3.513, 16.432], [7.977, 6.072, 16.565], [-0.849, 0.526, 20.614], [-0.678, 8.525, 17.972], [-0.818, 6.043, 18.459], [-0.855, 4.342, 22.138], [4.396, 9.906, 20.325], [0.87, 2.082, 17.974], [4.399, 2.203, 17.989], [4.398, 7.385, 17.99], [9.453, 10.066, 16.752], [6.152, 4.837, 16.631], [6.142, 6.046, 18.366], [-0.852, 7.152, 22.081], [2.649, 1.902, 22.087], [0.898, 4.655, 20.323], [6.11, 9.939, 16.988], [2.772, 10.0, 16.808], [7.9, 9.91, 20.321], [0.9, 1.929, 20.133], [7.901, 7.181, 20.126], [7.897, 3.189, 21.707], [-0.852, 9.593, 22.138], [7.858, 2.231, 18.029], [6.145, 4.34, 22.134], [4.394, 1.927, 20.127], [6.149, 1.9, 22.078], [7.945, 7.383, 18.035], [0.983, 7.308, 17.949], [4.397, 7.178, 20.129], [0.962, 3.398, 16.393], [4.396, 3.19, 21.708], [7.897, 4.658, 20.319], [7.903, 1.93, 20.125], [-0.853, 5.775, 20.612], [0.9, 7.177, 20.129], [6.148, 0.524, 20.612], [9.572, 0.799, 18.463], [2.648, 4.343, 22.14], [-0.424, 9.122, 15.114], [6.146, 5.775, 20.612], [2.648, 0.525, 20.618], [2.669, 8.586, 18.29], [4.506, 8.778, 16.423], [4.312, 6.031, 16.446], [2.659, 6.001, 18.441], [2.707, 0.785, 18.433], [0.9, 9.904, 20.321], [7.899, 8.442, 21.709], [6.117, 0.805, 18.49], [2.647, 7.15, 22.084], [-0.852, 1.901, 22.084], [4.395, 4.657, 20.318], [0.891, 5.884, 16.514], [6.148, 9.591, 22.138], [6.079, 3.351, 18.187], [4.333, 3.522, 16.305], [6.113, 8.555, 18.412], [7.739, 8.798, 16.516], [1.81, 2.139, 13.596], [3.905, 2.07, 14.376], [8.365, 7.557, 14.647], [1.771, 8.269, 16.041], [8.515, 7.576, 11.467], [7.5, 3.174, 13.154], [8.827, 2.274, 10.187], [1.946, 3.758, 11.99], [6.783, 2.057, 15.01], [3.978, 6.8, 14.257], [10.056, 2.646, 13.616], [5.655, 1.351, 13.266]]}, "run_times": ["melt and quench of 2 cells with the learned potential PET-MAD, 64 runs (156 atoms): 2,113 to 5,849 s each on 4 vCPUs (AMD EPYC, Intel Xeon).", "r²SCAN relaxation, 127 runs (156 atoms): 108 to 734 s each on 16 vCPUs (AMD EPYC, Intel Xeon).", "HSE06 single point, 4 runs (156 atoms): 373 to 751 s each on 16 vCPUs (AMD EPYC, Intel Xeon)."]}